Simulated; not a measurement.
{"formula": "CsRbAgCl3", "space_group": "P2_1/m", "property": "band gap", "method": {"name": "HSE06, without phonons or spin–orbit coupling, but for the values that name the coupling", "program": "dft"}, "values": {"band_gap_eV": 4.26, "gap_type": "direct", "valence_top_at": "Γ", "conduction_bottom_at": "Γ", "least_direct_gap_eV": 4.26, "band_gap_with_spin_orbit_eV": 4.2}, "structure": {"cell": {"a": 9.909, "b": 4.435, "c": 9.843, "beta": 100.44}, "sites": [["Cs", "2e", 0.1739, 0.25, 0.2104], ["Rb", "2e", 0.6469, 0.25, 0.1674], ["Ag", "2e", 0.0848, 0.25, 0.5901], ["Cl", "2e", 0.108, 0.25, 0.8491], ["Cl", "2e", 0.5842, 0.25, 0.8368], ["Cl", "2e", 0.8142, 0.25, 0.4957]], "relaxed_in": "r²SCAN+rVV10", "starting_structure": "a calculated one from the Alexandria database"}, "ground_state": {"method": "r²SCAN+rVV10", "program": "dft", "energy_above_hull_meV_per_atom": 55, "band_gap_eV": 3.23, "magnetic_order": "none"}, "notes_on_the_results": {"notes": ["The gap with spin–orbit coupling is HSE06's, less the 0.06 eV that the coupling takes from the gap in r²SCAN on this structure."], "on_the_method": {"known_error": "In our tests on ten ionic halides to which it gave 4 to 6 eV, HSE06 was 1.1 to 2.6 eV narrower than the measured band gap."}}, "run_times": {"this_property": ["HSE06 single point with band energies (12 atoms, 12 k-points, bands at 4 k-points): 30 s on 16 vCPUs (Intel Xeon).", "r²SCAN single point, 2 runs (12 atoms): 14 s (30 k-points) and 28 s (90 k-points) on 4 vCPUs (Intel Xeon).", "r²SCAN single point with band energies (12 atoms, 30 k-points, bands at 71 k-points): 14 s on 16 vCPUs (Intel Xeon).", "r²SCAN single point with band energies (12 atoms, 30 k-points, bands at 10 k-points): 12 s on 4 vCPUs (Intel Xeon).", "r²SCAN+SOC single point with band energies (12 atoms, 30 k-points, with a search for the band edges over many further k-points): 8 s on 16 vCPUs (AMD EPYC).", "Together these used 17 vCPU-minutes.", "Of these, the runs added for a study of the band edges with spin–orbit coupling (methods run: r²SCAN, r²SCAN+SOC) used 9.5 vCPU-minutes.", "A calculation may also rest on runs that weren't added for it."]}}